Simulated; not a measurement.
{"formula": "TmCrO3", "space_group": "Pnma", "property": "band gap", "method": {"name": "HSE06, without phonons or spin–orbit coupling", "program": "our DFT code", "known_error": "In our tests on 44 magnetic insulators of 3d metals, HSE06 missed the measured gap, mostly an edge of absorption, by 0.7 eV on average, and was usually too wide."}, "notes": ["Real 4f levels can lie within the gap, and absorb light below it.", "Excitations within a partly filled d shell can absorb light far below this gap.", "Coordinates of k are in the reciprocal axes of the conventional cell.", "The remaining notes are on the crystal's structure and ground state.", "Tm is calculated as trivalent, with its 4f electrons held in the core, so their moment and levels are left out. Its PAW file is pslibrary's, regenerated with an added f projector that was set by agreement with VASP.", "Tm's empty 4f level may really lie below the conduction band, and narrow the gap.", "r²SCAN+U can choose the wrong magnetic order, or give one to a crystal that really has none."], "caution": "The crystal's structure or ground state is in some doubt; see the notes after the results.", "structure": {"cell": {"a": 5.503, "b": 7.476, "c": 5.169}, "sites": [["Tm", "4c", 0.072, 0.25, 0.4791], ["Cr", "4a", 0, 0, 0], ["O", "4c", 0.4578, 0.25, 0.6168], ["O", "8d", 0.1955, 0.5589, 0.6896]], "relaxed_in": "r²SCAN+U (U = 1 eV on Cr)", "starting_structure": "a calculated one from the Materials Project"}, "values": {"band_gap_eV": 4.45, "gap_type": "indirect", "valence_top_at": "zone-boundary point k = (0.5, 0, 0.5)", "conduction_bottom_at": "Γ", "least_direct_gap_eV": 4.52, "least_direct_gap_at": "zone-boundary point k = (0.5, 0, 0.5)", "sizes_of_the_largest_moments_within_atomic_spheres_μB": {"Cr": 2.41}}, "measured": ["The measured optical gap is 3.29 eV, from a Tauc plot for a direct gap, at an unstated temperature, by diffuse reflectance, on a powder, taken here to be of the form with space group Pnma (Shi et al., Physical Review B, 2022). The calculation holds the 4f electrons of Tm in the core, and so leaves out their levels, which may set a measured gap.", "A measured optical gap includes the effect of vibrations, which usually narrow it, by as much as 1 eV in the widest gaps. The exciton's binding lowers it too, and only some calculations include that. It can lie above a calculated one where the gap is indirect or forbidden, or where it is read from a Tauc plot, which depends on the kind of transition that is assumed.", "Measured: band gap 3.29 eV (powder, UV-Vis diffuse reflectance).", "Measured: ordered moment 2.58 μB (for Cr, 4.2 K)."], "ground_state": {"method": "r²SCAN+U", "program": "our DFT code", "energy_above_hull_meV_per_atom": 0, "band_gap_eV": 3.03, "magnetic_order_without_4f_moments": "antiferromagnetic"}, "notes_on_the_results": {"notes": ["The remaining notes are on the crystal's structure and ground state.", "Learned potentials relaxed some other structures of this formula and put them higher, and DFT didn't calculate them, so one may still be lower."]}, "run_times": {"this_property": ["Our DFT code, HSE06 single point with band energies (20 atoms, 24 k-points, bands at 6 k-points, spin-polarised): 2.2 min on 16 vCPUs (AMD EPYC)."]}}